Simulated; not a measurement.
{"reaction": "BiMe2(OtBu) → BiMe2 + OtBu", "what": "Loss of OtBu from (tert-butoxo)dimethylbismuth as a radical, in the gas", "ligands": {"Me": "methyl", "OtBu": "tert-butoxo"}, "about": "Each species is calculated as one uncharged molecule in vacuum, in its lowest form found, whatever its form in a real solid, liquid or vapour. Molecules are chosen to fill series, and some have never been made.", "series": ["Loss of OtBu from MMe2(OtBu) as a radical, in the gas", "Loss of X from BiMe2X as a radical, in the gas", "Loss of OtBu from Bi(OtBu)Z2 as a radical, in the gas"], "method": {"program": "The DFT code, in Gaussian basis sets, with all electrons and scalar relativity (X2C).", "structures": "Shapes, conformers and spins were searched with the learned potential OrbMol-v2. The lowest few of each spin were then relaxed in PBE0-D3(BJ), which also gave the harmonic vibrations. That used x2c-TZVPPall on C and H, and the energies' basis on other atoms.", "energies": "Single points on those structures, each with a search for lower electronic states, in x2c-TZVPPall (quadruple zeta from K on) with added diffuse functions, and with no counterpoise correction. Open shells are unrestricted, and so is a singlet where that lowers it. Each species has the spin that is lowest in ωB97M-V, which is the main method. ωB97M(2) is a double hybrid.", "CCSD(T)": "On restricted Hartree–Fock orbitals, in x2c-TZVPPall, plus MP2's change on going to x2c-QZVPPall with added diffuse functions. Hf to Hg instead have cc-pwCVTZ-PP and cc-pwCVQZ-PP, with core potentials. The valence is correlated, with any shells just under it, and the rest is frozen. It isn't extrapolated to a complete basis.", "thermal_terms": "An ideal gas at 1 bar, of rigid rotors with PBE0-D3(BJ)'s unscaled harmonic vibrations. The entropy of modes under about 100 cm⁻¹ is damped by Grimme's formula. Only one conformer counts, so entropies and free energies of floppy molecules are rough. All the methods share these terms, and the spin–orbit shift.", "charges_and_bond_orders": "Intrinsic charges and spin populations come from the DFT code's own form of intrinsic atomic orbitals, and bond orders are Wiberg–Mayer indices in similar orbitals.", "spin_orbit_coupling": "Its shift is that of self-consistent two-component PBE0, in a triple-zeta basis with spin–orbit core potentials on heavy atoms. A light degenerate radical has its first-order lowering instead, and a free F, Cl or Br atom has its hydride's shift plus that lowering (an atom's from the DFT code's built-in PBE atom)."}, "check_against_measurements": "This reaction counts as unchecked, as the check had too few cases like it. On 36 measured main-group bond enthalpies (nearly all to H, halogens or alkyls, and none of them to Ga or In), ωB97M-V is off by a mean of 10 kJ/mol (3.1%), and passes the marks that were set beforehand.", "check_of_the_search": "Of 139 random reactions that were searched again, with 2.5 times the effort and other random starts, 0 of 263 species and 2 of 32 saddles came out over 4 kJ/mol lower. The largest fall in a barrier was 41 kJ/mol (13%). The reaction enthalpies moved by a mean of 0.1 kJ/mol (0.04%). That leaves out 1 whose repeat hadn't ended.", "products_less_reactants": {"enthalpy_at_298_K_kJ_per_mol": {"ωB97M-V": 254.4, "PBE0-D3(BJ)": 244.9, "r²SCAN-D4": 243.2, "ωB97M(2)": 266.4, "CCSD(T)": 266.1}, "agreement": "The 5 values agree on its sign. They span 23 kJ/mol, or 9% of ωB97M-V's.", "its_parts_kJ_per_mol": {"ωB97M-V electronic energy": 272.5, "spin–orbit shift": -10.4, "PBE0-D3(BJ) zero-point energy": -8.6, "heating to 298 K": 0.9}, "PBE0-D3(BJ)_entropy_at_298_K_J_per_mol_K": 176, "ωB97M-V_Gibbs_energy_at_1_bar_kJ_per_mol": {"298 K": 202, "500 K": 164, "700 K": 127}, "D3(BJ)_dispersion's_part_of_PBE0's_value_kJ_per_mol": 16.5}, "the_broken_bond_in_PBE0-D3(BJ)": {"ligand": "OtBu", "distances_Å": {"Bi–O": 2.089}, "bond_order": 0.72, "relaxed_force_constant_N_per_m": 244, "ligand's_intrinsic_charge_e": -0.49, "ligand's_Bader_charge_e": -0.61, "electronic_energy_to_part_the_unrelaxed_fragments_kJ_per_mol": 268, "their_relaxation_afterwards_kJ_per_mol": {"the rest": -1, "the ligand": -5}}, "ceilings_on_the_rate": {"method": "A rough ceiling, as no path was searched: the equilibrium constant, times the rate at which the two products would rejoin if every collision of hard spheres 5 Å across did so, and at most kT/h. A barrier to rejoining, a change of spin or the need to line up makes the real rate lower, perhaps by powers of ten. It's the forward rate alone, in the high-pressure limit, so a small molecule at a reactor's pressure can be far slower, and a surface far faster. The rates aren't checked against measurements, and an error of 10 kJ/mol changes one 8-fold at 300 °C. The methods share their entropies, whose error can be tenfold too, and isn't in the spread.", "200 °C": {"log10_of_the_rate_per_s": {"ωB97M-V": -9.0, "PBE0-D3(BJ)": -7.9, "r²SCAN-D4": -7.7, "ωB97M(2)": -10.3, "CCSD(T)": -10.2}, "spread_across_methods_in_powers_of_ten": 2.6, "in_ωB97M-V": {"set_by": "the products' parting", "ΔH_kJ_per_mol": 253, "log10_of_the_prefactor_of_exp(−ΔH/RT)_per_s": 18.9}}, "300 °C": {"log10_of_the_rate_per_s": {"ωB97M-V": -4.0, "PBE0-D3(BJ)": -3.2, "r²SCAN-D4": -3.0, "ωB97M(2)": -5.1, "CCSD(T)": -5.1}, "spread_across_methods_in_powers_of_ten": 2.1, "in_ωB97M-V": {"set_by": "the products' parting", "ΔH_kJ_per_mol": 251, "log10_of_the_prefactor_of_exp(−ΔH/RT)_per_s": 18.9}}, "400 °C": {"log10_of_the_rate_per_s": {"ωB97M-V": -0.6, "PBE0-D3(BJ)": 0.2, "r²SCAN-D4": 0.3, "ωB97M(2)": -1.5, "CCSD(T)": -1.5}, "spread_across_methods_in_powers_of_ten": 1.8, "in_ωB97M-V": {"set_by": "the products' parting", "ΔH_kJ_per_mol": 250, "log10_of_the_prefactor_of_exp(−ΔH/RT)_per_s": 18.8}}}, "species": [{"species": "BiMe2(OtBu)", "name": "(tert-butoxo)dimethylbismuth", "formula": "C6H15BiO", "spin": "singlet", "starts_relaxed": {"by the learned potential": 32, "by DFT, until clearly higher": 4}, "in_PBE0-D3(BJ)": {"bonds_to_the_centre": [{"ligand": "Me", "count": 1, "distances_Å": {"Bi–C": 2.243}, "bond_order": 0.93, "relaxed_force_constant_N_per_m": 182, "ligand's_intrinsic_charge_e": -0.25}, {"ligand": "Me", "count": 1, "distances_Å": {"Bi–C": 2.232}, "bond_order": 0.95, "relaxed_force_constant_N_per_m": 191, "ligand's_intrinsic_charge_e": -0.23}, {"ligand": "OtBu", "count": 1, "distances_Å": {"Bi–O": 2.089}, "bond_order": 0.72, "relaxed_force_constant_N_per_m": 244, "ligand's_intrinsic_charge_e": -0.49}], "angles_degrees": {"C–Bi–C": [92], "C–Bi–O": [88, 93]}, "centre's_charge_e": {"intrinsic": 0.96, "Bader": 1.22}, "dipole_moment_D": 1.64, "highest_filled_level_eV": -6.57, "orbital_gap_eV": 5.94, "zero_point_energy_kJ_per_mol": 515.9, "entropy_at_298_K_J_per_mol_K": 479, "strongest_harmonic_infrared_bands_[cm⁻¹,km/mol]": [[977, 101], [1226, 160], [1384, 47], [3109, 58], [3133, 63]], "atoms_Å": "Bi 0.000 0.000 0.000; C -1.974 0.524 -0.927; H -2.699 -0.202 -0.562; H -1.905 0.470 -2.012; H -2.268 1.530 -0.627; C -0.845 0.082 2.064; H -1.239 1.078 2.264; H -0.076 -0.167 2.793; H -1.645 -0.656 2.098; C -0.437 -4.281 -0.723; C 0.182 -2.913 -0.980; C -0.152 -2.454 -2.396; C 1.694 -2.985 -0.791; O -0.400 -2.050 -0.023; H -0.042 -5.029 -1.414; H -0.223 -4.599 0.298; H -1.520 -4.228 -0.844; H -1.232 -2.363 -2.516; H 0.224 -3.157 -3.142; H 0.302 -1.480 -2.608; H 2.147 -3.702 -1.479; H 2.156 -2.011 -0.974; H 1.927 -3.289 0.231"}}, {"species": "BiMe2", "name": "dimethylbismuth", "formula": "C2H6Bi", "spin": "doublet", "⟨S²⟩_in_ωB97M-V": 0.753, "starts_relaxed": {"by the learned potential": 16, "by DFT, until clearly higher": 1}, "in_PBE0-D3(BJ)": {"bonds_to_the_centre": [{"ligand": "Me", "count": 2, "distances_Å": {"Bi–C": 2.253}, "bond_order": 0.97, "relaxed_force_constant_N_per_m": 180, "ligand's_intrinsic_charge_e": -0.23}], "angles_degrees": {"C–Bi–C": [92]}, "centre's_charge_e": {"intrinsic": 0.46, "Bader": 0.62}, "centre's_intrinsic_spin_population": 1.03, "dipole_moment_D": 0.12, "highest_filled_level_eV": -5.34, "orbital_gap_eV": 3.03, "zero_point_energy_kJ_per_mol": 186.1, "entropy_at_298_K_J_per_mol_K": 333, "strongest_harmonic_infrared_bands_[cm⁻¹,km/mol]": [[478, 44], [803, 18], [1453, 11], [3060, 27], [3169, 14]], "atoms_Å": "Bi 0.000 0.000 0.000; C 0.480 -0.952 -1.985; H -0.381 -0.852 -2.646; H 0.712 -2.006 -1.841; H 1.336 -0.442 -2.425; C -0.292 2.024 -0.948; H -1.078 1.960 -1.699; H 0.639 2.332 -1.423; H -0.571 2.747 -0.183"}}, {"species": "OtBu", "name": "tert-butoxyl radical", "formula": "C4H9O", "smiles": "CC(C)(C)[O]", "spin": "doublet", "⟨S²⟩_in_ωB97M-V": 0.754}], "run_times": ["search over shapes, conformers and spins, with the learned potential OrbMol-v2, 3 runs (9 to 23 atoms): 17 to 185 s each on 4 vCPUs (AMD EPYC, Intel Xeon).", "PBE0-D3(BJ) relaxations and vibrations, in the DFT code (23 atoms): 658 s on 8 vCPUs (AMD EPYC).", "single points in four functionals, with PBE0's charges and bond orders, in the DFT code (23 atoms): 203 s on 8 vCPUs (AMD EPYC).", "PBE0-D3(BJ) relaxations and vibrations, in the DFT code, 2 runs (9 to 14 atoms): 50 to 160 s each on 4 vCPUs (AMD EPYC).", "single points in four functionals, with PBE0's charges and bond orders, in the DFT code, 2 runs (9 to 14 atoms): 63 to 85 s each on 4 vCPUs (AMD EPYC).", "PBE0 single points without and with spin–orbit coupling, in the DFT code (23 atoms): 17 s on 8 vCPUs (AMD EPYC).", "CCSD(T) in a triple-zeta basis, and MP2 in a quadruple-zeta one, in the DFT code (23 atoms): 592 s on 32 vCPUs (AMD EPYC).", "PBE0 single points without and with spin–orbit coupling, in the DFT code, 2 runs (9 to 14 atoms): 11 to 50 s each on 4 vCPUs (AMD EPYC).", "CCSD(T) in a triple-zeta basis, and MP2 in a quadruple-zeta one, in the DFT code, 2 runs (9 to 14 atoms): 61 to 158 s each on 16 vCPUs (AMD EPYC).", "PBE0-D3(BJ) single points of the two unrelaxed fragments, in the DFT code (14 atoms): 10 s on 8 vCPUs (AMD EPYC)."]}